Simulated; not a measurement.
{"step": "Ru(CH3)Cp(CO)2* → RuCp(CO)2* + CH3*", "covered_by": "CO*, 12 in the cell, or 7.5 a nm²", "abbreviations": {"Cp": "cyclopentadienyl, C5H5"}, "face": "Ru(0001)", "about": "Part of a network of reactions for the thermal atomic layer deposition of Ru on itself. The slab was cut from the crystal at rev-vdW-DF2's lattice (a = 2.711, c = 4.276 Å), and is 6.4 Å thick, with its lowest 50% of atoms held. In rev-vdW-DF2's tests of this slab with Cl, CO and an adatom, a finer k-mesh than the energies' moved an energy of adsorption by up to 0.01 eV (0.5%), a wider cell (where the site was the same) by 0.01 eV (0.6%), and more held layers by 0.07 eV (3.3%), where the percentages are of those energies' mean size.", "method": "Plane-wave PAW DFT in our DFT code. rev-vdW-DF2 made the structures and vibrations, from starts that learned potentials proposed, and r²SCAN+rVV10, optB88-vdW and RPBE are single points on those structures. optB88-vdW is close kin to rev-vdW-DF2, so their agreement shows little. RPBE has no dispersion, so it binds large fragments too weakly, to the slab and to each other. A star marks what is adsorbed. Energies are electronic, with no zero-point energy unless they say so. PET-MAD ran with D3 dispersion. The slab is Ru100, with its lowest 50 atoms held, in a cell of 1.59 nm² by 25 Å, with a dipole correction. Its k-mesh is 2×2 shifted for structures and 3×3 shifted for energies, which are extrapolated from a Gaussian smearing of 0.2 eV. Each energy had a search for lower electronic states. rev-vdW-DF2's also tested for a magnet, and the other methods have spin only where it found one. In a bond or a structure the slab's atoms are marked (s) and the layer's (l), and z is from the slab's highest atom under the layer alone. Atoms count as bonded within 1.22 times the sum of their covalent radii plus 0.1 Å, and hollows of different stacking aren't told apart. Wavenumbers are with the slab held still, so by the reduced mass the stretch of a bond to one of its atoms is too low, by up to about half where that atom is much the lighter. The layer is held still too, so the stretch of a heavy atom's bond to one of its light atoms can be several times too low. The layer's copies are spectators, and whatever the equation names is added to them. Every structure has that same count, which stay whole on the slab but are arranged anew, and its energy is taken against the layer alone, as its own search arranged it, which needn't be the lowest way. What is added can squeeze the spectators into the rest of a small cell, which can cost more than on a wide face at this coverage. Only a metal atom that is added, bare or in a complex, may bond to spectators, and not if one of its ligands is their like. Any other bond to one counts as another species, and so as another step. Whether such a layer would form, or last at a process's temperature, isn't tested here. Each reactant and product is at its lowest found, in a cell of its own with the whole layer. But Ru(CH3)Cp(CO)2* was sought by landing the free molecule, so a lower form may lie behind a barrier. A path may pass through such a form, and the values still count from the given one.", "the_layer_alone_in_rev-vdW-DF2": {"copies_by_their_bonds": {"C to 1 Ru": 9, "C to 3 Ru": 3}}, "search": "The learned potential PET-MAD began 18 scans and 40 guesses with the bonds half made, tried tops in 112 further arrangements of the spectators, and refined the lowest. Another search began from a low pose of Ru(CH3)Cp(CO)2* that DFT had relaxed. DFT tried only the lowest few paths, and a lower one may exist. Moves between sites, of the spectators too, are taken to be faster than the step.", "known_errors": ["Against 15 barriers of small molecules on Ru, Rh, Ir and NiAl, derived from measurements (three are those of functionals that match molecular beams, one of them RPBE), the mean absolute error was 0.41 eV (46% of the mean size) in rev-vdW-DF2, 0.50 (55%) in r²SCAN+rVV10, 0.35 (39%) in optB88-vdW and 0.16 (18%) in RPBE. On average rev-vdW-DF2 put the 7 from the gas 0.56 eV (77%) too low, the 5 splittings on the surface 0.29 eV (31%) too low and the 3 recombinations 0.28 eV (22%) too high. In rev-vdW-DF2, 29 differences between them of over 0.2 eV (0.87 on average) were 58% off, and 86% had the right sign. So rev-vdW-DF2 missed our pass mark (0.2 eV and 25%, with differences under 50% off and 85% right in sign). RPBE met it. Trends between faces are barely tested. No measured case had a halogen, a precursor or a large ligand, or was on Mo or a silicide.", "In all 26 whole reactions that were checked against tabulated enthalpies (of metal halides, carbonyls and RuO₄), all four methods put the way from the gaseous precursor to the film too far uphill, by a mean 1.6 to 1.9 eV a molecule (47% to 57% of the mean size). Their spread doesn't show this error, and how it's shared among the steps is unknown.", "That check is of clean faces. Among spectators only two values were checked, water's binding among O on Ru and CO's barrier to burning among O on Rh (with 0.44 of a layer, against the measured 0.5), and the mean absolute error was 0.18 eV (20% of the mean size) in rev-vdW-DF2, 0.33 (37%) in r²SCAN+rVV10, 0.18 (21%) in optB88-vdW and 0.27 (30%) in RPBE. These are too few for a pass.", "A lower arrangement may exist. A fragment that is no step's reactant has seldom had such a start.", "Of 161 random states and tops on covered faces, a search twice as long from another seed found one lower by over 0.1 eV for 29 (18%), by 1.12 eV at most, and only a higher one for 25. It found one for 1 of the 2 that had none.", "In 14 random cases with no spin in the narrower cells, VASP's r²SCAN+rVV10 gave the saddles' heights over their two ends within 0.008 eV of this program's on average (1.0% of their mean size), and 0.04 eV at worst."], "outcome": "The top is a saddle that was converged on DFT's forces, with a negative curvature along its mode. DFT relaxations from its two sides gave the structures before and after it. Those could stop at 0.05 eV/Å, so either may be a shelf and no true minimum.", "top_above_the_reactants_eV": {"covered": {"rev-vdW-DF2": 0.49, "r²SCAN+rVV10": 0.47, "optB88-vdW": 0.48, "RPBE": 0.47, "range": "0.02 eV, 4% of their mean size (0.02 eV without RPBE)"}, "clean": {"rev-vdW-DF2": 0.43, "r²SCAN+rVV10": 0.42, "optB88-vdW": 0.44, "RPBE": 0.43}}, "top_above_the_free_molecule_eV": {"covered": {"rev-vdW-DF2": -2.05, "r²SCAN+rVV10": -2.5, "optB88-vdW": -1.74, "RPBE": 1.87, "range": "4.37 eV, 214% of their mean size (0.76 eV without RPBE)", "signs": "differ, but only by RPBE's"}, "clean": {"rev-vdW-DF2": -2.4, "r²SCAN+rVV10": -2.91, "optB88-vdW": -2.2, "RPBE": 0.02}}, "rise_of_the_top_from_the_clean_face_eV": {"rev-vdW-DF2": 0.34, "r²SCAN+rVV10": 0.4, "optB88-vdW": 0.46, "RPBE": 1.86, "range": "1.52 eV, 199% of their mean size (0.12 eV without RPBE)", "signs": "agree"}, "entrance": "PET-MAD pressed the molecule through the layer onto the slab and lifted it off in several ways, and DFT relaxed only the highest point of the lowest one or two, with the height of its centre held and springs that keep its bonds from stretching far, which can raise it. A point whose layer then moved by over 0.8 Å is passed over, so the easiest way in may be lower. It lay 4.6 Å from the slab, and at 0.04 eV against the free molecule in rev-vdW-DF2. So no clear barrier over the gas was seen, but the potential may hide one further in. The layer moved by up to 0.4 Å in that relaxation, so a point further in may lie higher.", "rates": {"about": "By transition-state theory, at kT/h over the highest in free energy of the top and the two sides, with no tunnelling, diffusion or count of equivalent paths. Where two fragments meet, a constant is per site, and is to be multiplied by both coverages. The adsorbate's atoms vibrate harmonically on a rigid slab, with imaginary modes and those under 50 cm⁻¹ raised to that, which understates the entropy of what is loosely bound. They leave out the layer's own vibrations and the entropy of its arrangements. The products apart have no energy here, so no rise to them is counted.", "°C": [200, 300, 400], "forward": {"rev-vdW-DF2_zero_point_change_to_the_top_eV": -0.1, "rev-vdW-DF2_prefactor_over_the_top_at_300_°C_per_s": "6.1e+12", "log10_rate_constant_per_s": {"rev-vdW-DF2": [8.6, 9.4, 9.9], "r²SCAN+rVV10": [8.9, 9.6, 10.1], "optB88-vdW": [8.7, 9.4, 10.0], "RPBE": [8.8, 9.6, 10.1], "range": [0.3, 0.2, 0.2], "range_without_RPBE": [0.3, 0.2, 0.2]}}, "from_the_gas": {"about": "Of an ideal gas that is trapped at every collision, and then either leaves or takes this step, on 15 sites a nm². It assumes a free way to where the path begins, which may be a ready hole in the layer, so the real chance may be orders of magnitude lower.", "collisions_per_site_and_s_at_10_Pa": [5200.0, 4800.0, 4400.0], "log10_chance_per_collision_if_the_way_in_is_free": {"rev-vdW-DF2": [0.0, 0.0, 0.0], "r²SCAN+rVV10": [0.0, 0.0, 0.0], "optB88-vdW": [0.0, 0.0, 0.0], "RPBE": [-26.5, -23.1, -20.6], "range": [26.5, 23.1, 20.6], "range_without_RPBE": [0.0, 0.0, 0.0]}}}, "in_rev-vdW-DF2": {"apart": {"Ru(CH3)Cp(CO)2*": "Ru to 3 Ru; C to 3 Ru (×2); O to 1 Ru (×2)"}, "along_the_path": {"before": {"eV_against_the_top_on_the_structures_mesh": -0.33, "parting_Ru1–C2_Å": 2.21, "bonded": "Ru to 3 Ru; C to 1 Ru; O to 1 Ru (×2); C to 3 Ru"}, "top": {"eV_against_the_top_on_the_structures_mesh": 0.0, "parting_Ru1–C2_Å": 2.47, "bonded": "Ru to 3 Ru; C to 1 Ru (×2); H to 1 Ru; O to 1 Ru (×2); C to 3 Ru"}, "after": {"eV_against_the_top_on_the_structures_mesh": -1.07, "parting_Ru1–C2_Å": 4.13, "bonded": "Ru to 3 Ru; C to 3 Ru; C to 1 Ru (×2)"}}, "at_the_top": {"bonds_to_the_slab_Å": {"Ru1–Ru(s)": [2.67, 2.89, 2.9], "C2–Ru(s)": [2.26], "H4–Ru(s)": [2.01], "C16–Ru(s)": [1.96], "O17–Ru(s)": [2.38], "C18–Ru(s)": [2.08, 2.09, 2.22], "O19–Ru(s)": [2.16]}, "own_bonds_Å": {"Ru1–C2": 2.47, "C2–H4": 1.16, "Ru1–C6": 2.21, "Ru1–C8": 2.22, "C6–C8": 1.43, "Ru1–C10": 2.25, "C8–C10": 1.44, "Ru1–C12": 2.27, "C10–C12": 1.43, "Ru1–C14": 2.24, "C6–C14": 1.44, "C12–C14": 1.43, "Ru1–C16": 2.07, "C16–O17": 1.22, "Ru1–C18": 2.11, "C18–O19": 1.26}, "bader_charge_e": -0.55, "bader_charges_e": {"Ru1": 0.67, "C2": -0.31, "C6": -0.09, "C8": -0.08, "C10": -0.08, "C12": -0.07, "C14": -0.07, "C16": 0.6, "O17": -1.08, "C18": 0.32, "O19": -1.04}, "work_function_eV": {"the_layer_alone": 6.45, "with_it": 5.59}, "wavenumbers_cm-1": "321i 49 56 81 103 128 148 163 179 242 246 292 322 334 342 354 358 360 371 401 444 476 543 556 565 567 690 805 813 831 853 875 920 939 993 1004 1048 1055 1106 1122 1250 1256 1337 1347 1349 1381 1403 1413 1570 2194 2968 3054 3137 3140 3147 3153 3158", "to_the_nearest_spectators_Å": ["H3–O(l) 2.57", "H9–O(l) 2.67", "H7–O(l) 2.69"], "structure_Å": "Ru1 0.00 0.00 2.31; C2 1.81 1.67 2.18; H3 1.25 2.54 2.54; H4 2.75 2.11 1.65; H5 2.33 1.15 3.01; C6 -1.62 -0.80 3.58; H7 -2.64 -0.94 3.24; C8 -0.56 -1.76 3.54; H9 -0.63 -2.77 3.15; C10 0.60 -1.16 4.13; H11 1.57 -1.64 4.23; C12 0.25 0.15 4.55; H13 0.92 0.87 5.03; C14 -1.11 0.39 4.21; H15 -1.67 1.30 4.39; C16 -1.20 1.56 1.68; O17 -1.80 2.52 2.13; C18 1.66 -0.91 1.36; O19 2.64 -1.43 1.96; Ru(s) 0.32 -1.65 -0.04; Ru(s) -0.98 0.71 -0.07; Ru(s) 1.73 0.77 0.11; Ru(s) 3.12 3.05 -0.09; Ru(s) -2.30 3.04 -0.13; Ru(s) 3.12 -1.65 -0.13; O(l) 0.37 4.94 2.72; O(l) -0.91 -5.35 2.53; O(l) -5.29 -1.37 3.00"}}, "notes": ["In RPBE the reactant lies above the free molecule at this structure, so barriers and rates from that state mean little there."], "doubts": ["Some of these results are doubtful; see the notes after them."], "notes_on_the_results": {"doubts": ["On PET-MAD 16 of 112 starts of Ru(CH3)Cp(CO)2* on the clean face broke up, so it may split as it lands. Its state is only the lowest that stayed whole."]}, "run_times": ["a search for a fragment's layers with the learned potential PET-MAD (162 atoms): 6,387 s on 16 vCPUs (Intel Xeon).", "anneals by molecular dynamics, and relaxations with a learned potential, and not DFT (124 atoms): 108 s on one shared H100.", "relaxations with a learned potential, and not DFT (124 atoms): 2 s on one shared H100.", "rev-vdW-DF2 relaxation of a slab in our DFT code, 4 runs (124 atoms): 232 to 694 s each on 16 vCPUs (AMD EPYC).", "rev-vdW-DF2 single point on a slab in our DFT code, with a search for lower electronic states, 3 runs (124 to 143 atoms): 62 to 3,975 s each on 16 vCPUs (AMD EPYC, Intel Xeon).", "a search for a fragment's poses with the learned potential PET-MAD (119 atoms): 1,992 s on 16 vCPUs (Intel Xeon).", "a search for a step's saddles with the learned potential PET-MAD, 3 runs (119 to 143 atoms): 2,286 to 5,402 s each on 16 vCPUs (AMD EPYC, Intel Xeon).", "a search for a fragment's poses among spectators with the learned potential PET-MAD (143 atoms): 1,389 s on 16 vCPUs (AMD EPYC).", "rev-vdW-DF2 search for a saddle and its ends in our DFT code, with the learned potential PET-MAD choosing the steps, 3 runs (143 atoms): 4,256 to 6,095 s each on 16 vCPUs (AMD EPYC, Intel Xeon).", "r²SCAN+rVV10 single point on a slab in our DFT code, with a search for lower electronic states, 2 runs (124 to 143 atoms): 342 to 636 s each on 16 vCPUs (AMD EPYC, Intel Xeon).", "optB88-vdW single point on a slab in our DFT code, with a search for lower electronic states, 2 runs (124 to 143 atoms): 107 to 218 s each on 16 vCPUs (AMD EPYC, Intel Xeon).", "RPBE single point on a slab in our DFT code, with a search for lower electronic states, 2 runs (124 to 143 atoms): 156 to 328 s each on 16 vCPUs (Intel Xeon).", "rev-vdW-DF2 relaxation of a held top in our DFT code, with the learned potential PET-MAD choosing the steps (143 atoms): 535 s on 16 vCPUs (Intel Xeon).", "rev-vdW-DF2 force constants of an adsorbate by finite differences in our DFT code, 4 runs (143 atoms): 1,185 to 4,472 s each on 16 vCPUs (Intel Xeon)."]}